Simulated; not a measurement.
{"defect": "a vacancy of O", "passivant": "2 F", "place": "1.2 Å into the amorphous InGaZnO₄ from interface 1, amorphous InGaZnO₄ under amorphous SiO₂", "stack": "amorphous SiO₂ on amorphous InGaZnO₄ (model 2)", "series": ["the passivants of one O vacancy (at O76, a vacancy of O) in a stack of amorphous SiO₂ on amorphous InGaZnO₄ (model 2), by the passivant", "2 F at the O vacancy of amorphous InGaZnO₄ in a stack of amorphous SiO₂ on amorphous InGaZnO₄ (model 2), by its depth at interface 1, amorphous InGaZnO₄ under amorphous SiO₂"], "model": "The clean cell has 245 atoms and is 11.0 × 11.0 Å in the plane. It repeats 14 Å of amorphous InGaZnO₄ and 13 Å of amorphous SiO₂, with no vacuum. The periodic stack has 14 Å of amorphous InGaZnO₄ and 13 Å of amorphous SiO₂, with two abrupt interfaces and no hydrogen. Both glasses were melted and quenched together, with walls to keep their cations from mixing, on the learned potential NEP89, and then annealed on the learned potential PET-MAD, while a restraint kept the layers from polarising along the normal. This one was chosen from 8 that r²SCAN relaxed, by their energies, gaps, built-in fields and odd coordinations. r²SCAN aged it by keeping whichever of 280 local disturbances lowered it, and relaxed its atoms and its period at a fixed area. It is one model of many possible local structures.", "method": "Plane-wave PAW DFT in our DFT code, with waves that fade out about a cutoff of 510 eV and end at 561, the one k-point (¼, ¼, ¼) and 0.01 eV of Gaussian smearing. The meta-GGA r²SCAN and the screened hybrid HSE06 each relaxed all the atoms, at a fixed lattice. The learned potential PET-MAD, which knows no charge, relaxed 52 starts of the bare defect and 60 with the passivant, and proposed their forms. Rough neutral single points, and then the relaxed states' orbitals, suggested which charges could be stable with the Fermi level between about -1.5 and 4.2 eV on HSE06's scale below. No charge past ±4 was tried, nor past ±2 in a cell that differs from the clean one only by an O atom or an added H. r²SCAN relaxed the likeliest forms, and any that were built by rule, with the charge +2, +1, 0 or −1 when bare and 0 with the passivant. In each charge that the bare defect or the passivated one held, it also relaxed any new form among the lowest two that another learned potential found from those forms and 32 or more distortions. For the bare and the passivated defect that search had two rounds, whose starts and forms are counted together, repeats included. The second had more and other distortions, and handed up to twice as many forms to r²SCAN. In the end, in the model of the images, one Gaussian and its dipole were replaced, unless that gave a lower energy, by three Gaussian charges of either sign, at the defect's centre and 4 Å above and below it, which add up to its own and are fitted to the far atoms' potential. The forms were then ranked again. HSE06 relaxed the lowest of them, and further starts. Each charge's lowest state was then solved again with a free spin and a search for lower electronic states. A charge counts only if it stays at the defect, and its periodic images are removed by this study's own solution of Komsa and Pasquarello's model for layered dielectrics. The single points are only of the charges that HSE06 holds. So small a cell can't show a shallow level. A layer's band edges are calculated apart, in the same functional on a k-mesh, and lined up by the potential at its inner atoms. They are the bulk material's, and lack a thin layer's confinement, though a monolayer's are those of the lone sheet. A crystal's have r²SCAN's shift from spin–orbit coupling, which nothing else has, and a glass's lie in the tails of its bands. No energy has vibrations or temperature.", "known_errors": "Against 10 measured activation energies of H₂'s reaction with dangling bonds and of the H's loss, with zero-point terms, HSE06 was 0.35 eV off on average (16% of their size). That missed our marks, but beat predicting no change between like cases. The others' mean misses were: HISS 0.36 eV (17%), r²SCAN 0.39 eV (18%). At the Si and Ge of a channel, its barriers counted from H₂ in the gas were on average 0.33 eV too low (21%), and its energies to free an H atom 0.48 eV too high (18%). Some of the measured barriers count from H₂ dissolved in the oxide, which could move that first error by 0.1 eV (6%) either way. Those are all in Si, SiGe, SiC or SiO₂, and no other material's, passivant's or step's energy was checked. r²SCAN's anharmonic X–H stretches were on average 2.6% from 12 measured ones, some of them on free surfaces. That failed our check, as it did no better between like cases than predicting no change. Against 10 measured levels of dangling bonds at Si and SiC under SiO₂, HSE06 was 0.58 eV off on average (28% of the gap). That failed our check, as it did no better between like cases than predicting no change. On Si its +1/0 levels were on average 0.31 eV too low (28%), and its 0/−1 levels 0.13 eV too high (12%). On SiC those of a C adatom over a second-layer C, which may not be the measured centre, were 2.01 eV too high (62%). Against 46 measured levels of main-group defects in bulk crystals, placed in the middle of such stacks' channels, HSE06 gave a value for 43, and was 0.13 eV off on average (7% of the gap). That missed our marks, but beat predicting no change between like cases. Against 24 measured levels of transition metals placed likewise, HSE06 was 0.18 eV off on average (13% of the gap). That passed our check. Against 9 measured levels in insulators, which are less surely assigned, HSE06 gave a value for 7, and was 0.54 eV off on average (8% of the insulator's calculated gap), mostly too low. That missed our marks, but beat predicting no change between like cases. Against 36 measured valence offsets at insulators, HSE06 was 0.73 eV off on average (36% of their size), mostly too low. That missed our marks, but beat predicting no change between like cases. HSE06's isotropic hyperfine couplings were a median of 22% from 9 measured ones. That missed our marks, but beat predicting no change between like cases. This stack's HSE06 barrier for holes from amorphous InGaZnO₄ into amorphous SiO₂, as a mean over its interfaces, is 0.48 eV (30%) under one laboratory's measurement. A 4×4 k-mesh moved r²SCAN's formation energies of seven defects by up to 0.03 eV (about 1%) in a stack on Si that is 12 Å wide, and a Si vacancy's by 0.18 eV (about 5%) in one of 11 Å. The search for forms had one round unless the method says two, and it can miss a lower one, above all in a glass. After one round, a harder search put some charge over 0.1 eV lower in r²SCAN in 18 of 70 random defects, by 0.55 eV on average (19% of those formation energies) and up to 1.3. After two, a third round did so in 8 of 50 others, by 0.47 eV on average (23% of those formation energies) and up to 1.0. A state with fewer than two unpaired electrons had our DFT code's light search for lower electronic states, and its standard one lowered none of 180 such states. In 139 defects, VASP's r²SCAN levels on the same structures differed by 0.02 eV on average (0.8% of the first layer's HSE06 gap). In 73 cases drawn at random, a wider search from another seed found a passivated form over 0.1 eV lower in r²SCAN for 21, by up to 3.44 eV (74% of its binding energy). In 69 cases, VASP's r²SCAN binding energy on the same structures differed by 0.03 eV on average (0.5%).", "notes": ["The lone interstitial: In HSE06's charge −1 it brings the new bonds In23–F246, In24–O212, In29–O98, In30–F246 and Zn59–O77. Charge +2 and +1 is lower in part of the gap, with holes in a new bond between two of the stack's anions beside the F. At the valence edge only the ion is used, since such a glass can trap holes in that way by itself.", "Where a charge has rebonded, that goes into its binding and reaction energies too.", "Bare: In HSE06's charge +2 every held start rebonded, so that the defect left the site at which it was made, or spread into the glass. A level to a charge that stayed includes that rearrangement, which needn't be undone when the carrier returns.", "Bare: In r²SCAN charge +2 lies 0.60 eV lower, by its relaxation alone, once the defect has moved to a site nearby, which r²SCAN's values leave out and the other functionals' include. So its levels and U with that charge don't compare with theirs.", "Bare: In charge +2 the atoms ended in different forms in HSE06 and r²SCAN, so part of their difference is one of structure.", "Bare: No vacancy was annealed. An ionic glass can close up around an ionised one, so charge +2 may reach lower forms, which would raise its levels. In two bulk cells of amorphous IGZO, anneals gained 0.5 to 0.9 eV, though much of that may have been the glass's own ageing.", "Bare: A level within about 1 eV of an edge of amorphous InGaZnO₄ may be that of a carrier which the glass traps by itself, beside the defect.", "Bare: At a level outside the gap of amorphous InGaZnO₄, one of the two charges would in time give its carrier to those bands. It stays at the defect here, since this thin cell's gap is wider or its own atoms hold it.", "With the passivant: No other charge was run, as no form had an orbital at the defect that could take one in that range. This cell can't show a shallow level.", "The interstitial F that some binding energies count from isn't at the named place in every charge. In HSE06 its charge −1 lies 4.6 Å into the amorphous InGaZnO₄."], "conventions": "Edges, levels and orbitals count from each functional's own valence edge of amorphous InGaZnO₄, where that layer comes nearest to the bare defect, though a lone interstitial inside that layer counts from the edge at its own place. A built-in field makes that edge vary with depth, which moves any energy that changes the charge. A binding energy is what it takes to remove the passivant, and a reaction energy is negative where passivation gives energy off. An energy at an edge or at mid-gap has the Fermi level there in amorphous InGaZnO₄, and each defect in its lowest held charge. Atoms keep their numbers in the clean stack, added ones follow those, and z runs across the layers. Each near atom is at its periodic image nearest the defect, so a bond may cross the cell's edge. An IAO charge is an atom's charge in our DFT code's intrinsic atomic orbitals.", "band_edges_eV": {"HSE06": {"amorphous InGaZnO₄": {"valence": 0.0, "conduction": 2.62}, "amorphous SiO₂": {"valence": -1.47, "conduction": 6.01}}, "HISS": {"amorphous InGaZnO₄": {"valence": 0.0, "conduction": 3.55}, "amorphous SiO₂": {"valence": -1.63, "conduction": 6.91}}, "TASK": {"amorphous InGaZnO₄": {"valence": 0.0, "conduction": 2.47}, "amorphous SiO₂": {"valence": -1.7, "conduction": 6.8}}, "r²SCAN": {"amorphous InGaZnO₄": {"valence": 0.0, "conduction": 1.51}, "amorphous SiO₂": {"valence": -1.45, "conduction": 4.91}}}, "binding_energy_eV": {"against 2 free F atoms": {"with both in charge 0": {"HSE06": 9.32, "r²SCAN": 9.83}, "at the valence edge": {"r²SCAN": 6.84}, "at mid-gap": {"r²SCAN": 8.35}, "at the conduction edge": {"r²SCAN": 9.83}}, "against 2 separate atoms of interstitial F, as found at one place 7.0 Å into the amorphous InGaZnO₄": {"at the valence edge, with that as the fluoride ion": {"r²SCAN": 2.87}, "at mid-gap, with that as the fluoride ion": {"r²SCAN": 2.87}, "at the conduction edge, with that as the fluoride ion": {"r²SCAN": 2.84}}}, "reaction_energy_at_mid-gap_eV": {"exchanging atoms with F₂ molecules": {"r²SCAN": -6.64}, "from 2 HF, giving off H₂": {"r²SCAN": -1.0}}, "effect on the gap of amorphous InGaZnO₄": {"bare, it has the charge +2 across the gap, as a fixed charge or an ionised donor; with the passivant, it is neutral across the gap": ["HSE06"], "bare, it has a deep level in the gap, with a charge that has rebonded; with the passivant, it is neutral across the gap": ["HISS"], "bare, it has a deep level in the gap; with the passivant, it is neutral across the gap": ["r²SCAN"]}, "lowest_held_charges_as_the_Fermi_level_rises_through_that_gap": {"bare": {"HSE06": ["+2"], "r²SCAN": ["+2", "0"]}, "passivated": {"HSE06": ["0"], "HISS": ["0"], "r²SCAN": ["0"]}}, "charge_transition_levels_eV": {"bare": {"+2/+1, which are never the lowest together in HSE06": {"r²SCAN": 1.73}, "+2/0": {"r²SCAN": 1.5}, "+1/0, which are never the lowest together in HSE06": {"HSE06": 2.1, "HISS": 2.65, "TASK": 1.22, "r²SCAN": 1.26}}, "passivated": "No deep level was found."}, "agreement_of_the_functionals": {"spread_of_the_binding_energy_at_mid-gap": "1.89 eV, or 29% of HSE06's binding energy", "all_give_the_reaction_with_the_elements_one_sign": true, "all_give_one_effect_on_the_gap": false}, "bare_at_mid-gap_in_HSE06": [{"charge": "+2", "net_spin_moment_mu_B": 0, "atoms": [{"atom": "Zn58", "bonds_angstrom": {"O77": 1.92, "O183": 1.979, "O180": 2.062, "O99": 2.245, "O113": 2.246}, "iao_charge": 1.53, "iao_charge_in_the_clean_stack": 1.52}, {"atom": "Zn56", "bonds_angstrom": {"O77": 1.902, "O131": 1.983, "O233": 2.031, "O86": 2.178}, "bond_angles_degrees": [86.4, 102.6, 109.5, 113.9, 114.3, 126.2], "iao_charge": 1.52, "iao_charge_in_the_clean_stack": 1.52}, {"atom": "In24", "bonds_angstrom": {"O77": 2.059, "O181": 2.108, "O79": 2.149, "O99": 2.176, "O122": 2.222}, "iao_charge": 1.24, "iao_charge_in_the_clean_stack": 1.24}, {"atom": "Ga11", "bonds_angstrom": {"O191": 1.859, "O119": 1.866, "O110": 1.887, "O212": 1.891}, "bond_angles_degrees": [90.0, 95.2, 102.2, 102.5, 126.1, 146.0], "iao_charge": 1.13, "iao_charge_in_the_clean_stack": 1.08}, {"atom": "O77", "bonds_angstrom": {"Zn56": 1.902, "Zn58": 1.92, "In24": 2.059}, "bond_angles_degrees": [102.5, 120.0, 133.2], "iao_charge": -1.17, "iao_charge_in_the_clean_stack": -0.82}, {"atom": "Ga12", "bonds_angstrom": {"O122": 1.803, "O127": 1.826, "O86": 1.88, "O80": 1.887}, "bond_angles_degrees": [84.3, 100.4, 103.2, 118.2, 119.9, 124.5], "iao_charge": 1.08, "iao_charge_in_the_clean_stack": 1.05}, {"atom": "Ga15", "bonds_angstrom": {"O230": 1.812, "O202": 1.86, "O89": 1.865, "O119": 1.896}, "bond_angles_degrees": [93.1, 103.7, 105.2, 105.5, 117.1, 128.6], "iao_charge": 1.09, "iao_charge_in_the_clean_stack": 1.09}, {"atom": "O191", "bonds_angstrom": {"Ga11": 1.859, "In30": 2.127}, "bond_angles_degrees": [105.9, 118.2, 130.3], "iao_charge": -0.79, "iao_charge_in_the_clean_stack": -0.77}], "distances_across_the_defect_angstrom": {"Zn58–In24": 3.1, "Zn58–Zn56": 3.31, "Zn56–In24": 3.64}, "new_bonds_angstrom": {"In26–O236": 2.49, "In29–O98": 2.45, "Zn56–O77": 1.9, "Zn58–O77": 1.92}, "broken_bonds_angstrom": {"Ga11–O77": 3.37, "Ga12–O77": 3.48, "Ga15–O191": 2.5, "In25–O110": 2.98, "In25–O119": 3.19}, "largest_move_of_a_host_atom_angstrom": {"within 5 Å": 2.14, "beyond": 0.43}, "included_correction_for_periodic_images_eV": 0.27}], "passivated_in_HSE06": [{"charge": "0", "net_spin_moment_mu_B": 0, "atoms": [{"atom": "F246", "bonds_angstrom": {"Zn56": 1.957, "Ga12": 2.067}, "bond_angles_degrees": [107.4], "iao_charge": -0.62}, {"atom": "F247", "bonds_angstrom": {"Zn58": 1.952, "Zn56": 2.023, "In24": 2.362}, "bond_angles_degrees": [98.8, 115.6, 131.1], "iao_charge": -0.7}, {"atom": "Zn58", "bonds_angstrom": {"O183": 1.94, "F247": 1.952, "O180": 2.011, "O99": 2.168, "O113": 2.171}, "iao_charge": 1.55, "iao_charge_in_the_clean_stack": 1.52}, {"atom": "Zn56", "bonds_angstrom": {"O131": 1.952, "F246": 1.957, "O233": 1.992, "F247": 2.023}, "bond_angles_degrees": [84.8, 104.7, 107.0, 107.8, 113.1, 134.5], "iao_charge": 1.56, "iao_charge_in_the_clean_stack": 1.52}, {"atom": "In24", "bonds_angstrom": {"O181": 2.124, "O99": 2.183, "O77": 2.186, "O122": 2.191, "O79": 2.192, "F247": 2.362}, "iao_charge": 1.29, "iao_charge_in_the_clean_stack": 1.24}, {"atom": "In33", "bonds_angstrom": {"O106": 2.066, "O78": 2.133, "O79": 2.134, "O122": 2.138, "O241": 2.221}, "iao_charge": 1.28, "iao_charge_in_the_clean_stack": 1.25}, {"atom": "O186", "bonds_angstrom": {"Si157": 1.6, "Zn44": 1.909}, "bond_angles_degrees": [124.2], "iao_charge": -1.08, "iao_charge_in_the_clean_stack": -1.03}, {"atom": "In34", "bonds_angstrom": {"O98": 1.988, "O78": 2.093, "O222": 2.117, "O183": 2.207, "O82": 2.288}, "iao_charge": 1.28, "iao_charge_in_the_clean_stack": 1.29}], "distances_across_the_defect_angstrom": {"Zn58–In24": 3.29, "Zn58–Zn56": 3.62, "Zn56–In24": 3.72}, "new_bonds_angstrom": {"Ga12–F246": 2.07, "In24–F247": 2.36, "In36–O192": 2.27, "Zn56–F246": 1.96, "Zn56–F247": 2.02, "Zn58–F247": 1.95}, "broken_bonds_angstrom": {"In33–O186": 2.98, "In34–O192": 3.17, "Zn56–O86": 2.68}, "largest_move_of_a_host_atom_angstrom": {"within 5 Å": 0.85, "beyond": 1.11}, "included_correction_for_periodic_images_eV": 0.0, "near_atoms_angstrom": {"F247": [0.76, 0.36, 0.44], "Zn56": [0.38, -1.43, -0.41], "F246": [-1.42, -0.7, -0.72], "In24": [-0.55, 2.17, -0.34], "O77": [0.25, 1.17, -2.11], "O79": [-1.88, 1.39, 1.22], "Zn58": [2.44, 1.31, 0.73], "O233": [0.24, -2.7, 1.11], "Ga12": [-1.41, 0.21, -2.57], "O122": [-2.31, 1.49, -1.45], "O131": [1.82, -2.05, -1.58], "O186": [-2.17, -1.67, 1.6], "O99": [1.13, 3.03, 0.77], "O86": [-0.63, -1.55, -2.89], "Si157": [-0.86, -2.29, 2.28], "In33": [-3.47, 0.54, 0.08], "O113": [3.71, -0.13, -0.28], "O180": [3.06, 0.62, 2.52], "Zn44": [-3.17, -2.52, 0.21], "O181": [-1.27, 4.0, -1.14], "O183": [3.6, 2.53, -0.23], "O106": [-4.23, -1.19, -0.74], "Ga5": [-1.54, -3.19, -2.86], "O127": [-3.03, -0.51, -3.41], "O241": [-4.87, 0.31, 1.78], "O78": [-4.91, 1.87, -0.76], "O82": [-3.96, 4.73, -1.3], "In34": [5.45, 3.72, 0.0], "O222": [4.76, -1.5], "O98": [-4.85, 4.51, 1.68]}}], "higher_forms_with_the_passivant": {"charge 0": {"HSE06": [{"eV_higher": 0.11, "net_spin_moment_mu_B": 0, "new_bonds_angstrom": {"In24–F247": 2.26, "In29–F246": 2.02, "In36–O192": 2.28, "Zn56–F247": 2.07, "Zn58–F247": 2.02}, "broken_bonds_angstrom": {"In34–O192": 3.24, "In36–O87": 2.87}}], "r²SCAN": [{"eV_higher": 0.03, "net_spin_moment_mu_B": 0, "new_bonds_angstrom": {"In24–F247": 2.25, "In29–F246": 2.04, "In36–O192": 2.3, "Zn56–F247": 2.08, "Zn58–F247": 2.02}, "broken_bonds_angstrom": {"In34–O192": 3.24, "In36–O87": 2.84}}, {"eV_higher": 0.52, "net_spin_moment_mu_B": 0, "new_bonds_angstrom": {"In24–F246": 2.13, "Zn56–F247": 1.99, "Zn58–F246": 2.08, "Zn58–F247": 1.96, "Zn59–O89": 2.18, "Zn59–O131": 2.07}, "broken_bonds_angstrom": {"Zn58–O113": 3.06, "Zn59–O86": 2.8, "Zn59–O109": 2.89}}, {"eV_higher": 0.6, "net_spin_moment_mu_B": 0, "new_bonds_angstrom": {"Ga11–F247": 2.19, "In24–F247": 2.17, "In36–O192": 2.26, "In40–O80": 2.33, "Zn56–F246": 2.01, "Zn58–F246": 2.09, "Zn58–F247": 2.11, "Zn59–O77": 1.97}, "broken_bonds_angstrom": {"Ga12–O80": 2.39, "In24–O77": 3.58, "In34–O192": 3.15, "In36–O87": 2.76, "Zn59–O86": 3.09}}]}}, "run_times": ["r²SCAN relaxation in our DFT code, 52 runs (244 to 246 atoms): 64 to 1,120 s each on 16 vCPUs (AMD EPYC, Intel Xeon).", "search of the defect's forms with the learned potential PET-MAD, 6 runs (244 to 246 atoms): 165 to 716 s each on 16 vCPUs (AMD EPYC, Intel Xeon).", "r²SCAN single point with a search for lower states in our DFT code, 10 runs (244 to 246 atoms): 119 to 675 s each on 16 vCPUs (AMD EPYC, Intel Xeon).", "r²SCAN rough single points on the proposed forms in our DFT code, 18 runs (244 to 246 atoms): 46 to 163 s each on 16 vCPUs (AMD EPYC).", "relaxations with a learned potential, and not DFT, 13 runs (244 to 246 atoms): 7 to 19 s each on one shared H100.", "HSE06 relaxation in our DFT code, 5 runs (244 to 246 atoms): 338 to 581 s each on 16 vCPUs (AMD EPYC).", "HSE06 single point with a search for lower states in our DFT code, 6 runs (244 to 246 atoms): 33 to 57 s each on one H200.", "HSE06 relaxation in our DFT code, 3 runs (244 to 246 atoms): 22 to 42 s each on one H100.", "HSE06 relaxation in our DFT code, 4 runs (244 to 246 atoms): 20 to 57 s each on one H200.", "HSE06 single point with a search for lower states in our DFT code, 2 runs (244 to 246 atoms): 37 to 39 s each on one H100.", "HISS single point with a search for lower states in our DFT code, 2 runs (244 atoms): 61 to 75 s each on one H100.", "HISS single point with a search for lower states in our DFT code, 3 runs (244 to 246 atoms): 60 to 69 s each on one H200.", "TASK single point with a search for lower states in our DFT code, 4 runs (244 to 245 atoms): 140 to 220 s each on 16 vCPUs (AMD EPYC)."]}